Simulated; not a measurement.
{"formula": "NaLiHSiB3O8", "space_group": "P2_1/c", "property": "relaxed structure and ground state", "method": {"name": "vdW-DF3-opt2", "program": "VASP 6.6.1", "in_general": "The crystal is relaxed with density functional theory in VASP, a plane-wave PAW code, using vdW-DF3-opt2, a nonlocal van der Waals functional, with spin. DFT starts from a learned potential's guess (PET-MAD or PET-OMat) where that lies near the starting structure, and from the starting structure too where the guess goes far. A few collinear magnetic orders are tried wherever a moment survives, and the relaxation keeps the starting symmetry unless such an order lowers it. All this is at 0 K, for perfectly ordered crystals, without zero-point energy, spin–orbit coupling or a Hubbard U. VASP gives the energies, forces and stresses, and our own optimiser moves the atoms and the cell, with the stress corrected for the finite cutoff."}, "values": {"volume_Å3_per_atom": 9.85, "density_g_per_cm3": 2.47, "formation_energy_eV_per_atom": -2.471, "band_gap_eV": 5.25, "least_direct_gap_eV": 5.25, "magnetic_order": "none"}, "structure": {"cell": {"a": 6.734, "b": 13.844, "c": 7.657, "beta": 124.07}, "sites": [["Na", "4e", 0.0313, 0.0084, 0.2431], ["Li", "4e", 0.4565, 0.1971, 0.132], ["H", "4e", 0.3056, 0.6151, 0.0444], ["Si", "4e", 0.0457, 0.7475, 0.7067], ["B", "4e", 0.2303, 0.1507, 0.685], ["B", "4e", 0.3207, 0.6494, 0.5818], ["B", "4e", 0.462, 0.005, 0.7114], ["O", "4e", 0.0228, 0.1523, 0.7066], ["O", "4e", 0.1243, 0.6572, 0.358], ["O", "4e", 0.1867, 0.2233, 0.5249], ["O", "4e", 0.2451, 0.0513, 0.6157], ["O", "4e", 0.2803, 0.7164, 0.7089], ["O", "4e", 0.319, 0.5459, 0.6458], ["O", "4e", 0.4504, 0.1712, 0.8859], ["O", "4e", 0.4655, 0.5914, 0.1586]], "relaxed_in": "vdW-DF3-opt2", "starting_structure": "a measured one from the Crystallography Open Database", "before_relaxation": {"space_group": "P2_1/c", "cell": {"a": 6.762, "b": 13.802, "c": 7.688, "beta": 124.09}, "sites": [["Na", "4e", 0.0267, 0.0094, 0.2456], ["Li", "4e", 0.462, 0.1995, 0.1383], ["H", "4e", 0.301, 0.6007, 0.064], ["Si", "4e", 0.0378, 0.7461, 0.7048], ["B", "4e", 0.2096, 0.1602, 0.6623], ["B", "4e", 0.308, 0.6507, 0.584], ["B", "4e", 0.471, 0.0022, 0.714], ["O", "4e", 0.0267, 0.1517, 0.7127], ["O", "4e", 0.115, 0.6584, 0.3491], ["O", "4e", 0.1843, 0.2241, 0.5105], ["O", "4e", 0.2543, 0.0506, 0.6239], ["O", "4e", 0.2673, 0.7182, 0.7102], ["O", "4e", 0.3154, 0.544, 0.648], ["O", "4e", 0.4511, 0.1725, 0.8802], ["O", "4e", 0.4701, 0.5949, 0.1638]]}}, "measured": ["Measured at 298 K: a = 6.762 Å, b = 13.802 Å, c = 7.688 Å and β = 124.09° (Whitfield et al., Acta Crystallographica B, 2007; COD 2102838). The relaxed volume is 0.5% smaller. In the measured cell, the relaxed fractional coordinates put every atom but H within 0.20 Å of its measured place, and every H within 0.27 Å. A measured place of H is often rough, above all where it was found with X-rays, which hardly see H and put it too near the atom that it is bonded to. One Si atom's 4 nearest O in the measured crystal lie at a mean of 1.59 Å, and in the relaxed one the same atoms lie at a mean of 1.64 Å. Either the calculation or the measurement may be at fault, since published coordinates are often much less sure than the cell."], "notes_on_the_results": {"notes": ["Relaxed NaLiHSiB₃O₈: space group P2_1/c, 60 atoms in the primitive cell, 9.85 Å³ per atom, 2.47 g/cm³", "Neighbours: Na has 6 O at 2.24 to 2.75 Å [2 more O at 3.19 to 3.24 Å]. Li has 4 O at 1.88 to 2.01 Å [LiO₄, with angles of 102, 104, 120 and 122°; 1 more O at 2.68 Å]. H has 1 O at 0.99 Å, and faces 1 O at 2.02 Å (O–H···O 174°). Si has 4 O (2 at 1.63, 1 at 1.64 and 1 at 1.65 Å) [SiO₄ tetrahedron, angles 106 to 114°]. B1 and B2 have 4 O at 1.45 to 1.52 Å. B3 has 3 O (2 at 1.37 and 1 at 1.40 Å). O1 and O2 have 1 B at 1.47 to 1.50 Å, 1 Si at 1.64 to 1.65 Å (B–O–Si 123 to 127°) and 1 Na at 2.24 to 2.32 Å. O3 and O5 have 1 B at 1.48 Å, 1 Si at 1.63 Å (B–O–Si 134°) and 1 Li at 1.88 to 1.91 Å. O4 has 2 B at 1.37 and 1.50 Å (120° apart) and 2 Na at 2.44 and 2.75 Å. O6 has 2 B at 1.37 and 1.52 Å (117° apart) and 2 Na at 2.55 and 2.61 Å. O7 has 2 B at 1.45 Å (120° apart) and 1 Li at 1.90 Å. O8 has 1 H at 0.99 Å, 1 B at 1.40 Å and 1 Li at 2.01 Å. The shortest Li–Si distance is 2.95 Å, Na–B 3.00 Å, Na–Si 3.47 Å, Na–Na 3.51 Å and Si–Si 3.83 Å.", "DFT ends in this structure both from the starting structure and from a learned potential's guess.", "Formation energy: −2.471 eV per atom, from bcc Na (space group Im-3m), bcc Li (space group Im-3m), H₂ molecules, Si (space group Fd-3m), α-rhombohedral B (space group R-3m) and O₂ molecules.", "Magnetism: no moments survive from a start with parallel spins.", "Band gap (vdW-DF3-opt2): 5.25 eV, direct, at Γ."]}, "run_times": {"this_calculation": ["The learned potential PET-MAD, first guess at the structure, which DFT may not use (60 atoms): 22 s on 4 vCPUs (AMD EPYC).", "VASP, vdW-DF3-opt2 single point, 3 runs (60 atoms): from 3.9 min (8 k-points, spin-polarised, light settings) to 11 min (40 k-points) on 32 vCPUs (AMD EPYC), summing to 21 min.", "The learned potential PET-OMat, finite-difference Hessian to precondition DFT's relaxation, 2 runs (60 atoms): 24 to 25 s each on 4 vCPUs (AMD EPYC).", "VASP, vdW-DF3-opt2 relaxation, 2 runs (60 atoms): 8.3 min (8 k-points, 4 steps) and 26 min (6 k-points, 11 steps) on 32 vCPUs (AMD EPYC).", "VASP, vdW-DF3-opt2 single point with band energies (60 atoms, 18 k-points, bands at 79 k-points): 21 min on 32 vCPUs (AMD EPYC).", "Together these used 41 vCPU-hours."]}}